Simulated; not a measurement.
{"formula": "FeCrN2", "space_group": "I-42d", "property": "orbital make-up of the electronic states", "method": {"name": "r²SCAN, with Löwdin's projections of the states", "program": "our DFT code", "known_error": "In our tests on 61 crystals, our DFT code and VASP agreed within 0.05 eV on a centre and 1 point on a share nine times in ten, but another choice of orbitals often changes a share by 10 to 60% of itself, and typically moves a centre by 0.1 eV, or by 0.3 for an early metal's d and 0.7 for a metal's p."}, "notes": ["Our DFT code projects the states on free atoms' orbitals, made orthogonal by Löwdin's method, and our own script averages over energy, so counts and shares are approximate.", "A shell's centre is the mean energy of the middle 80% of its filled states, over all its element's atoms, and its marks are the means around their 10% and 90% points. Its count includes its share of the bonds, so a formally empty shell has one too.", "What a shell has below the lowest energy that is counted, as in the 2s bands of N, O and F, is left out, so its count can be short.", "Energies are from the Fermi level, and states are counted down to −12 eV. A shell may have gaps between its marks, so its centre is a mean and needn't be a level. Weight in a distant band can pull a mark far out, and the centre too.", "Densities of states are of both spins, and are converged to about 5%, except beside narrow peaks and in dips. Those at the Fermi level are averaged over about 0.1 eV, so beside a steep edge they take in its tail.", "The rest of the states lies in shells that aren't named, such as most elements' outer s, or in no orbital, as between the atoms. Most metals' empty p shells aren't projected on, so their neighbours' counts and shares take in part of that weight.", "The remaining notes are on the crystal's structure and ground state.", "r²SCAN can give a metal moments that are too large, or that the real one lacks, and can choose the wrong order."], "structure": {"cell": {"a": 4.426, "c": 8.837}, "sites": [["Fe", "4a", 0, 0, 0], ["Cr", "4b", 0, 0, 0.5], ["N", "8d", 0.2719, 0.25, 0.125]], "relaxed_in": "r²SCAN", "starting_structure": "a calculated one from the Alexandria database"}, "values": {"filled_shells": {"Fe 3d": {"electrons_per_atom": 6.1, "centre_eV": -4.0, "lower_mark_eV": -6.4, "upper_mark_eV": -1.1}, "Cr 3d": {"electrons_per_atom": 4.4, "centre_eV": -3.3, "lower_mark_eV": -6.3, "upper_mark_eV": -0.9}, "N 2p": {"electrons_per_atom": 4.3, "centre_eV": -4.9, "lower_mark_eV": -6.6, "upper_mark_eV": -1.9}}, "states_at_the_fermi_level_per_eV_per_atom": 0.28, "mean_states_per_eV_per_atom_in_ranges_from_the_fermi_level": {"−1.5 to 0 eV": 0.48, "−0.3 to 0 eV": 0.26, "0 to 0.3 eV": 0.39, "0 to 1.5 eV": 0.56}, "shares_at_the_fermi_level_percent": {"Fe 3d": 51, "Cr 3d": 33, "N 2p": 10, "the rest": 6}, "states_at_the_fermi_level_per_eV_per_atom_of_its_element": {"Fe 3d": 0.57, "Cr 3d": 0.38, "N 2p": 0.058}}, "ground_state": {"method": "r²SCAN", "program": "our DFT code", "energy_above_hull_meV_per_atom": 71, "magnetic_order": "ferrimagnetic"}, "notes_on_the_results": {"notes": ["Within 1.5 eV of the Fermi level the density of states, per eV and atom and averaged over about 0.1 eV, is highest (1.11) at the lower end of that range. Within 1.5 eV of the Fermi level it is lowest (0.19) at −0.55 eV."]}, "run_times": {"this_property": ["Our DFT code, r²SCAN single point with density of states (8 atoms, 9×9×9 k-mesh, 17×17×17 k-mesh for the density of states, spin-polarised): 55 s on 16 vCPUs (AMD EPYC)."]}}